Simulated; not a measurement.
{"formula": "PrRu2P2", "space_group": "I4/mmm", "property": "plasma frequency and Fermi velocity", "method": {"name": "r²SCAN", "program": "Our DFT code and BoltzTraP2 26.3.1", "known_error": "In our tests on 28 metals, its plasma frequencies missed the measured ones by 13% in the median and were mostly too high, most of all in the magnets Fe and FeSn, at 1.7 and 2.6 times the measured."}, "notes": ["BoltzTraP2 interpolated the bands from 210 irreducible k-points. The sums over the Fermi surface are at 300 K, without spin–orbit coupling. The plasma frequency is Drude's, unscreened. All electrons are taken to have one mean free path λ, which isn't calculated. Correlations that make electrons heavier are left out.", "The remaining notes are on the crystal's structure and ground state.", "Pr is calculated as trivalent, with its 4f electrons held in the core, so their moment and levels are left out. Its PAW file is pslibrary's, regenerated with an added f projector that was set by agreement with VASP."], "values": {"plasma_frequency_eV": 4.81, "rms_fermi_velocity_1e5_m_per_s": 6.32, "resistivity_times_mean_free_path_1e-16_ohm_m2": 13.6, "lowest_plasma_frequency_eV": 4.11, "highest_plasma_frequency_eV": 5.97, "resistivity_times_mean_free_path_along_best_axis_1e-16_ohm_m2": 8.92, "resistivity_times_mean_free_path_along_worst_axis_1e-16_ohm_m2": 18.6}, "structure": {"cell": {"a": 4.025, "c": 10.658}, "sites": [["Pr", "2a", 0, 0, 0], ["Ru", "4d", 0, 0.5, 0.25], ["P", "4e", 0, 0, 0.3582]], "relaxed_in": "r²SCAN", "starting_structure": "a calculated one from the Materials Project"}, "ground_state": {"method": "r²SCAN", "program": "our DFT code", "energy_above_hull_meV_per_atom": 0, "magnetic_order_without_4f_moments": "none"}, "notes_on_the_results": {"notes": ["The plasma frequency is 4.11 eV in the ab plane and 5.97 along c, with a root mean square of 4.81.", "The resistivity times λ is 18.6 × 10⁻¹⁶ Ω m² in the ab plane and 8.92 along c, with a harmonic mean of 13.6."]}, "run_times": {"this_property": ["Our DFT code, r²SCAN single point with band energies, 3 runs (5 atoms, 512 k-points): from 7 s (bands at 89 k-points) to 10 s (bands at 320 k-points) on 4 vCPUs (AMD EPYC), summing to 26 s.", "BoltzTraP2, band interpolation and Boltzmann transport, 2 runs (5 atoms, 4 bands): 6 s (89 irreducible k-points) and 6 s (210 irreducible k-points) on 4 vCPUs (Intel Xeon).", "Together these used 2.5 vCPU-minutes."]}}